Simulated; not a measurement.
{"formula": "Zr2Co2Zn", "space_group": "Immm", "property": "orbital make-up of the electronic states", "method": {"name": "r²SCAN, with Löwdin's projections of the states", "program": "our DFT code", "known_error": "In our tests on 61 crystals, our DFT code and VASP agreed within 0.05 eV on a centre and 1 point on a share nine times in ten, but another choice of orbitals often changes a share by 10 to 60% of itself, and typically moves a centre by 0.1 eV, or by 0.3 for an early metal's d and 0.7 for a metal's p."}, "notes": ["Our DFT code projects the states on free atoms' orbitals, made orthogonal by Löwdin's method, and our own script averages over energy, so counts and shares are approximate.", "A shell's centre is the mean energy of the middle 80% of its filled states, over all its element's atoms, and its marks are the means around their 10% and 90% points. Its count includes its share of the bonds, so a formally empty shell has one too.", "In our tests against measurement (in arXiv:1505.05245 and arXiv:2007.11150), r²SCAN put the d states of Zn and Cd 1.6 to 3.2 eV too high.", "Energies are from the Fermi level, and states are counted down to −12 eV, or −17 for Zr 4d and Zn 3d. A shell may have gaps between its marks, so its centre is a mean and needn't be a level. Weight in a distant band can pull a mark far out, and the centre too.", "Densities of states are of both spins, and are converged to about 5%, except beside narrow peaks and in dips. Those at the Fermi level are averaged over about 0.1 eV, so beside a steep edge they take in its tail.", "The rest of the states lies in shells that aren't named, such as most elements' outer s, or in no orbital, as between the atoms. Most metals' empty p shells aren't projected on, so their neighbours' counts and shares take in part of that weight.", "The remaining notes are on the crystal's structure and ground state.", "r²SCAN puts the magnetic metals Cr, Fe and Co too low in energy beside many of their compounds, so one that has been made can seem unstable, most of all where that element is among its competing phases.", "r²SCAN can give a metal moments that are too large, or that the real one lacks, and can choose the wrong order."], "structure": {"cell": {"a": 4.124, "b": 5.141, "c": 7.472}, "sites": [["Zr", "4i", 0, 0, 0.2911], ["Co", "4g", 0, 0.282, 0], ["Zn", "2b", 0, 0.5, 0.5]], "relaxed_in": "r²SCAN", "starting_structure": "a calculated one from the Open Quantum Materials Database"}, "values": {"filled_shells": {"Zr 4d": {"electrons_per_atom": 3.3, "centre_eV": -2.19, "lower_mark_eV": -4.6, "upper_mark_eV": -0.4}, "Co 3d": {"electrons_per_atom": 7.9, "centre_eV": -2.16, "lower_mark_eV": -3.5, "upper_mark_eV": -1.0}, "Zn 3d": {"electrons_per_atom": 9.9, "centre_eV": -7.35, "lower_mark_eV": -7.4, "upper_mark_eV": -7.2}}, "states_at_the_fermi_level_per_eV_per_atom": 0.59, "mean_states_per_eV_per_atom_in_ranges_from_the_fermi_level": {"−1.5 to 0 eV": 0.9, "−0.3 to 0 eV": 0.72, "0 to 0.3 eV": 0.58, "0 to 1.5 eV": 0.91}, "shares_at_the_fermi_level_percent": {"Zr 4d": 53, "Co 3d": 28, "the rest": 19}, "states_at_the_fermi_level_per_eV_per_atom_of_its_element": {"Zr 4d": 0.78, "Co 3d": 0.41, "Zn 3d": 0.012}}, "ground_state": {"method": "r²SCAN", "program": "our DFT code", "energy_above_hull_meV_per_atom": 40, "magnetic_order": "antiferromagnetic"}, "notes_on_the_results": {"notes": ["Within 1.5 eV of the Fermi level the density of states, per eV and atom and averaged over about 0.1 eV, is highest (1.70) at the lower end of that range. Within 1.5 eV of the Fermi level it is lowest (0.53) at −0.45 eV."]}, "run_times": {"this_property": ["Our DFT code, r²SCAN single point with density of states (10 atoms, 315 k-points, 1,872-point k-mesh for the density of states, spin-polarised): 37 s on 16 vCPUs (AMD EPYC)."]}}